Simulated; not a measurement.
{"formula": "V2Co4Ni3", "space_group": "C2/m", "property": "Bader charges", "method": {"name": "r²SCAN, with Bader's analysis of the density", "program": "our DFT code", "known_error": "In our tests on over 100 crystals, our DFT code's and VASP's mean charges of an element differed by 0.01 e in the median, and by about 0.3 e at most, in perchlorates, where our DFT code's match a calculation with all the electrons."}, "notes": ["Sites are numbered by element in the order of the structure's list, and are given only where an element's atoms differ by 0.05 e or more.", "A Bader charge is not an oxidation state: in a salt it's usually smaller, and in an alloy it also counts how the atoms share the space.", "Our own script averages the atoms' charges, and gives any maximum of the density on a bond between two like atoms of a non-metal or metalloid to those atoms.", "Electrons between the atoms, as in an electride, count as an atom's unless the density has a maximum there.", "The remaining notes are on the crystal's structure and ground state.", "r²SCAN puts the magnetic metals Cr, Fe and Co too low in energy beside many of their compounds, so one that has been made can seem unstable, most of all where that element is among its competing phases.", "r²SCAN can give a metal moments that are too large, or that the real one lacks, and can choose the wrong order."], "values": {"mean_charges_e": {"V": 1.08, "Co": -0.23, "Ni": -0.41}, "charges_of_unlike_sites_e": {"Co1": -0.15, "Co2": -0.32, "Ni1": -0.47, "Ni2": -0.38}, "mean_basin_volumes_Å3": {"V": 9.2, "Co": 11.5, "Ni": 11.6}}, "structure": {"cell": {"a": 7.867, "b": 3.541, "c": 7.502, "beta": 108.11}, "sites": [["V", "4i", 0.3348, 0, 0.7763], ["Co", "4i", 0.0029, 0, 0.6642], ["Co", "4i", 0.3299, 0, 0.1058], ["Ni", "2a", 0, 0, 0], ["Ni", "4i", 0.3323, 0, 0.4436]], "relaxed_in": "r²SCAN", "starting_structure": "a calculated one from the Alexandria database"}, "ground_state": {"method": "r²SCAN", "program": "our DFT code", "energy_above_hull_meV_per_atom": 81, "magnetic_order": "ferrimagnetic"}, "run_times": {"this_property": ["Our DFT code, r²SCAN single point with Bader charges (9 atoms, 1,152 k-points, spin-polarised): 1.9 min on 16 vCPUs (Intel Xeon)."]}}